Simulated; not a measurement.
{"material": "amorphous SiO₂/largely crystalline HfO₂ with an oxide layer of 75% Dy and 25% Tl", "family": "dipole layers between amorphous silica and largely crystalline hafnia", "design": {"dopant": "Tl", "codopant": "Dy", "share": 75}, "added_cations_1e14_per_cm2": {"Dy": 5.44, "Tl": 1.81}, "method": "Learned potentials made this structure. NEP89 quenched the two films, and PET-MAD relaxed them, and then, with every mass set to 25 u, melted the middle of the stack at 5000 K, held it at 3200 K for 4.5 ps, cooled it to 1400 K in 9 ps and then to 100 K, and relaxed it. r²SCAN in our DFT code at 500 eV (PAW, Γ point, dipole correction) then relaxed it for up to 12 steps, towards 0.12 eV/Å. Atoms tagged 0 stayed where the potentials put them, and those tagged 2 moved as one body. The undoped stacks' and crystalline oxides' values were calculated beforehand in our DFT code, with the same PAW files. A threshold shift is the vacuum step of a blank, which is the same stack with a layer of HfO₂, less this stack's. The learned potential is poor for open 4f shells, so it melted Y in place of Dy, and only the DFT relaxation tells the two apart. There Dy is trivalent, with its 4f electrons held in the core, so their levels are left out of the gap.", "check_against_measurements": "This method missed its check: for six elements, differences between mean shifts were 0.32 V off, where 0.25 was allowed and predicting no change gives 0.44. That supports a large change's direction, and not its size. The other quantities are unchecked. Measured with Dy alone, in other stacks: about −0.25 V from a 1 nm cap, of which an unknown share reached the interface (Van Elshocht et al., Journal of Vacuum Science and Technology B 27, 209, 2009). No measured shift was compared for Tl.", "limits": "There is no silicon channel, gate metal or fixed charge, and the layer was put at the interface by hand. The potentials have no explicit long-range electrostatics. PET-MAD's energies favour large dipoles more than r²SCAN's do, so it probably exaggerates differences between layers. The slab's free faces can set its gap. The melt's height is fixed by an assumed volume for each oxide, which the added thickness mostly repeats.", "note": "This is one small glass. Its step scatters from glass to glass by 0.6 to 1.2 V, depending on the layer, so only the mean of many is a prediction. A state's shares are as our DFT code divides it among the atoms, and another division would give other shares.", "caution": "Some of these results are doubtful; see the notes after them.", "zero_of_the_shifts": "The blank only adds HfO₂ to HfO₂, which should shift nothing, yet its vacuum step lies 0.26 ± 0.05 V from that of the stack with no layer, for an unknown cause. So the zero of these shifts is unsure by about that much, and those from the blank were mostly more negative than the measured ones.", "threshold_shift_of_all_cells_V": {"mean": -0.504, "standard_error": 0.078, "cells": 124, "mean_from_the_stack_with_no_layer": -0.222}, "r2SCAN": {"vacuum_step_hafnia_less_silica_eV": -0.752, "slab_gap_eV": 3.932, "highest_filled_state_shares": {"O": 0.93, "Si": 0.01, "Hf": 0.01, "Dy": 0.05, "Tl": 0.0}, "lowest_empty_state_shares": {"O": 0.45, "Si": 0.03, "Hf": 0.07, "Dy": 0.12, "Tl": 0.32}, "threshold_shift_V": -0.6, "largest_force_left_eV_per_angstrom": 0.058, "dopants": {"Dy": {"effective_coordination_number": 4.71, "oxygen_bond_angstrom": 2.211, "share_of_its_oxygens_on_Si": 0.28, "share_of_its_oxygens_on_Hf": 0.56}, "Tl": {"effective_coordination_number": 3.31, "oxygen_bond_angstrom": 2.649, "share_of_its_oxygens_on_Si": 0.0, "share_of_its_oxygens_on_Hf": 1.0}}, "Si_O_Si_bridges": 46, "oxygens_on_one_Si": 4, "O_O_bonds": 0}, "structure_from_the_learned_potentials": {"cell_angstrom": [10.5, 10.5, 29.0], "elements": "O O O O Si O O Si O Si O Si O O O O O Si Si O O Si Si Si O Si O O O Si O O O Si Si O O O Si O Si O O Si O Si O O Si O O O O O Si O O O O O O Si O Si Si O O O Si O O Si O O Hf O O O O O Hf O Hf Hf O O O Hf Hf O Hf Hf O O Hf Hf O O O O O O O O O Hf O O Hf Hf O O O O O O O Hf O O O Hf Hf Hf O Hf Hf O O O Hf O O O Hf O O O Hf O Hf O Hf O O O O O Dy Dy Dy Dy O O Tl Tl Dy Dy O O O O", "tags": "111010101100111010101010011111110101000001110000000000011001110011110001112212122212112122222111111122121221212212112121112111222212211221112122111111111111111111", "positions_angstrom": [[2.415, 6.224, 11.536], [7.896, 8.411, 9.615], [10.078, 2.075, 12.476], [5.884, 2.443, 5.499], [0.782, 1.6, 11.58], [0.564, 1.267, 5.414], [6.711, 2.037, 11.857], [8.22, 1.629, 8.3], [8.64, 5.984, 9.43], [4.823, 4.921, 10.092], [4.979, 0.571, 7.265], [3.121, 4.092, 7.682], [6.87, 9.7, 11.666], [0.67, 8.696, 10.095], [10.295, 5.863, 11.434], [8.508, 2.124, 5.26], [9.376, 9.184, 11.811], [9.2, 8.319, 5.877], [1.596, 7.923, 8.998], [8.0, 7.351, 5.271], [5.55, 0.741, 9.952], [5.835, 0.018, 8.518], [7.987, 8.596, 11.225], [1.862, 1.843, 8.777], [3.276, 1.653, 5.631], [4.512, 7.712, 9.06], [8.244, 2.207, 9.813], [3.607, 4.878, 9.012], [1.506, 4.059, 10.527], [1.232, 5.649, 10.66], [8.125, 4.343, 11.505], [1.197, 6.35, 9.183], [7.012, 6.582, 7.548], [8.72, 5.793, 11.051], [3.934, 6.487, 6.169], [3.089, 8.268, 9.589], [9.583, 1.3, 7.496], [5.411, 6.386, 5.475], [4.66, 1.943, 6.449], [0.157, 7.94, 5.227], [6.974, 6.236, 5.946], [1.212, 0.037, 11.901], [3.15, 2.166, 9.753], [7.299, 3.148, 10.762], [1.915, 0.639, 7.685], [9.534, 1.0, 5.893], [1.792, 3.168, 7.814], [2.84, 7.321, 5.31], [8.152, 7.243, 8.508], [7.395, 0.229, 8.111], [2.162, 9.77, 5.424], [4.149, 7.168, 7.611], [7.429, 4.682, 5.628], [3.195, 5.057, 6.394], [1.643, 8.293, 5.807], [4.811, 0.499, 12.651], [5.162, 6.539, 10.047], [9.048, 9.944, 5.626], [7.467, 2.858, 7.541], [7.921, 7.039, 11.784], [4.109, 4.138, 11.379], [5.973, 0.571, 11.514], [4.41, 3.12, 7.538], [1.981, 0.748, 6.04], [2.829, 3.214, 10.986], [0.696, 1.603, 9.918], [5.498, 8.961, 8.803], [2.216, 2.278, 12.164], [7.337, 3.072, 5.933], [9.196, 7.953, 7.48], [1.437, 8.235, 7.404], [0.482, 9.078, 11.677], [7.504, 2.231, 15.465], [0.46, 8.705, 20.099], [2.178, 0.554, 23.344], [0.425, 6.953, 23.769], [2.362, 5.039, 14.935], [2.181, 9.801, 21.76], [3.984, 0.507, 19.449], [5.678, 9.808, 21.757], [9.177, 0.556, 23.342], [5.678, 7.281, 21.958], [9.281, 9.889, 19.607], [5.678, 0.558, 23.341], [5.832, 6.156, 19.092], [6.772, 9.969, 15.094], [5.678, 2.031, 21.951], [7.51, 1.852, 17.495], [7.429, 8.395, 22.241], [7.428, 4.513, 23.714], [5.677, 5.808, 23.346], [0.429, 3.141, 22.243], [3.929, 4.512, 23.717], [9.068, 3.131, 18.082], [7.414, 7.418, 18.337], [0.316, 2.128, 17.847], [3.657, 7.295, 16.731], [4.052, 2.507, 15.93], [3.817, 4.747, 18.013], [2.357, 9.94, 17.68], [0.428, 4.511, 23.714], [9.178, 7.276, 21.948], [0.372, 0.656, 19.314], [7.431, 6.955, 23.768], [7.424, 8.634, 20.105], [7.429, 3.145, 22.24], [2.178, 7.274, 21.954], [8.805, 6.06, 18.836], [3.927, 8.393, 22.244], [9.144, 4.357, 19.648], [7.428, 9.763, 23.716], [0.426, 9.76, 23.711], [7.397, 3.524, 20.156], [2.178, 2.024, 21.953], [6.358, 3.508, 17.747], [3.734, 8.484, 20.045], [3.926, 6.954, 23.773], [5.586, 4.208, 19.413], [9.179, 2.027, 21.953], [0.932, 2.418, 15.897], [3.946, 3.367, 20.178], [2.253, 4.303, 19.461], [3.927, 3.144, 22.242], [3.98, 6.976, 18.579], [3.946, 10.436, 15.437], [2.148, 9.874, 19.628], [2.177, 5.804, 23.346], [5.677, 4.559, 21.759], [3.927, 1.704, 23.768], [3.929, 9.762, 23.718], [3.687, 0.918, 17.351], [7.427, 1.705, 23.766], [9.175, 9.804, 21.758], [10.047, 10.217, 14.557], [5.79, 10.085, 19.506], [9.179, 4.553, 21.756], [0.428, 1.702, 23.772], [0.433, 3.421, 20.08], [2.517, 3.777, 16.361], [9.3, 0.868, 16.976], [9.178, 5.807, 23.34], [7.589, 0.635, 19.308], [0.429, 8.39, 22.24], [2.18, 4.553, 21.761], [3.98, 8.172, 13.874], [1.03, 4.344, 17.752], [5.73, 0.754, 17.532], [2.235, 6.277, 19.352], [2.53, 6.648, 13.556], [8.675, 9.302, 15.819], [2.945, 9.983, 13.497], [9.711, 1.73, 14.627], [7.225, 7.409, 16.346], [1.28, 8.338, 12.877], [0.722, 6.91, 17.385], [6.038, 4.748, 15.726], [5.661, 1.248, 14.722], [5.201, 8.495, 15.743], [8.934, 8.784, 17.984], [2.396, 2.309, 18.135], [6.157, 4.0, 9.934], [5.6, 8.617, 18.147]]}, "structure_after_r2SCAN": {"cell_angstrom": [10.5, 10.5, 29.0], "elements": "O O O O Si O O Si O Si O Si O O O O O Si Si O O Si Si Si O Si O O O Si O O O Si Si O O O Si O Si O O Si O Si O O Si O O O O O Si O O O O O O Si O Si Si O O O Si O O Si O O Hf O O O O O Hf O Hf Hf O O O Hf Hf O Hf Hf O O Hf Hf O O O O O O O O O Hf O O Hf Hf O O O O O O O Hf O O O Hf Hf Hf O Hf Hf O O O Hf O O O Hf O O O Hf O Hf O Hf O O O O O Dy Dy Dy Dy O O Tl Tl Dy Dy O O O O", "tags": "111010101100111010101010011111110101000001110000000000011001110011110001112212122212112122222111111122121221212212112121112111222212211221112122111111111111111111", "positions_angstrom": [[2.412, 6.31, 11.583], [7.8, 8.409, 9.572], [9.925, 2.372, 12.212], [5.884, 2.443, 5.499], [0.629, 1.738, 11.453], [0.564, 1.267, 5.414], [6.747, 2.063, 11.849], [8.22, 1.629, 8.3], [8.658, 6.006, 9.431], [4.798, 4.925, 10.111], [4.979, 0.571, 7.265], [3.121, 4.092, 7.682], [6.725, 9.707, 11.6], [0.574, 8.743, 10.022], [10.268, 5.921, 11.464], [8.508, 2.124, 5.26], [9.222, 9.218, 11.722], [9.2, 8.319, 5.877], [1.55, 7.933, 9.001], [8.0, 7.351, 5.271], [5.575, 0.85, 9.88], [5.835, 0.018, 8.518], [7.846, 8.601, 11.175], [1.862, 1.843, 8.777], [3.276, 1.653, 5.631], [4.464, 7.723, 9.072], [8.244, 2.233, 9.799], [3.592, 4.862, 9.024], [1.503, 4.11, 10.587], [1.232, 5.704, 10.737], [8.101, 4.39, 11.498], [1.184, 6.364, 9.232], [7.012, 6.582, 7.548], [8.707, 5.832, 11.052], [3.934, 6.487, 6.169], [3.04, 8.293, 9.58], [9.583, 1.3, 7.496], [5.411, 6.386, 5.475], [4.66, 1.943, 6.449], [0.157, 7.94, 5.227], [6.974, 6.236, 5.946], [0.954, 0.163, 11.736], [3.117, 2.157, 9.783], [7.311, 3.18, 10.749], [1.915, 0.639, 7.685], [9.534, 1.0, 5.893], [1.792, 3.168, 7.814], [2.84, 7.321, 5.31], [8.152, 7.243, 8.508], [7.395, 0.229, 8.111], [2.162, 9.77, 5.424], [4.149, 7.168, 7.611], [7.429, 4.682, 5.628], [3.195, 5.057, 6.394], [1.643, 8.293, 5.807], [4.679, 0.743, 12.424], [5.115, 6.548, 10.054], [9.048, 9.944, 5.626], [7.467, 2.858, 7.541], [7.83, 7.05, 11.75], [4.1, 4.116, 11.398], [5.942, 0.644, 11.439], [4.41, 3.12, 7.538], [1.981, 0.748, 6.04], [2.799, 3.22, 11.011], [0.615, 1.72, 9.807], [5.436, 8.99, 8.84], [2.121, 2.243, 12.132], [7.337, 3.072, 5.933], [9.196, 7.953, 7.48], [1.437, 8.235, 7.404], [0.32, 9.173, 11.582], [7.252, 2.671, 15.095], [0.116, 9.029, 19.609], [1.841, 0.918, 22.842], [0.089, 7.317, 23.266], [1.94, 5.234, 14.509], [1.845, 10.165, 21.257], [3.657, 0.813, 18.978], [5.342, 10.172, 21.254], [8.84, 0.919, 22.84], [5.342, 7.645, 21.455], [8.968, 10.266, 19.132], [5.341, 0.922, 22.838], [5.492, 6.541, 18.566], [6.634, 10.404, 14.74], [5.341, 2.395, 21.448], [7.216, 2.223, 17.104], [7.092, 8.759, 21.738], [7.092, 4.877, 23.211], [5.341, 6.172, 22.843], [0.093, 3.504, 21.74], [3.593, 4.876, 23.214], [8.779, 3.486, 17.619], [7.104, 7.766, 17.863], [0.033, 2.471, 17.466], [3.411, 7.566, 16.038], [3.772, 2.822, 15.515], [3.508, 5.129, 17.53], [2.013, 10.273, 17.198], [0.092, 4.874, 23.211], [8.842, 7.64, 21.445], [0.084, 0.994, 18.906], [7.095, 7.319, 23.265], [7.072, 8.979, 19.607], [7.092, 3.509, 21.737], [1.842, 7.638, 21.452], [8.487, 6.397, 18.318], [3.59, 8.757, 21.742], [8.81, 4.714, 19.167], [7.092, 10.127, 23.213], [0.09, 10.124, 23.208], [7.064, 3.887, 19.656], [1.842, 2.388, 21.45], [6.049, 3.886, 17.282], [3.431, 8.792, 19.518], [3.589, 7.317, 23.27], [5.255, 4.602, 18.928], [8.843, 2.391, 21.45], [0.658, 2.69, 15.528], [3.619, 3.752, 19.68], [1.929, 4.702, 18.996], [3.591, 3.508, 21.739], [3.655, 7.322, 17.948], [3.754, 10.749, 15.082], [1.82, 10.144, 19.142], [1.841, 6.168, 22.843], [5.341, 4.923, 21.256], [3.591, 2.068, 23.266], [3.593, 10.126, 23.215], [3.381, 1.24, 16.924], [7.09, 2.069, 23.263], [8.839, 10.168, 21.255], [9.856, 10.61, 14.182], [5.472, 10.414, 19.023], [8.842, 4.917, 21.254], [0.091, 2.066, 23.269], [0.107, 3.781, 19.587], [2.226, 4.056, 15.945], [8.994, 1.184, 16.609], [8.841, 6.17, 22.837], [7.266, 0.992, 18.891], [0.092, 8.754, 21.737], [1.844, 4.916, 21.258], [3.982, 8.587, 13.398], [0.717, 4.683, 17.294], [5.436, 1.137, 17.093], [1.909, 6.676, 18.768], [2.508, 7.018, 13.559], [8.515, 9.648, 15.419], [2.79, 10.321, 13.176], [9.414, 2.099, 14.311], [6.992, 7.737, 15.874], [1.142, 8.512, 12.794], [0.282, 7.129, 16.848], [5.854, 5.089, 15.224], [5.432, 1.658, 14.402], [5.09, 8.876, 15.26], [8.643, 9.106, 17.554], [2.101, 2.659, 17.724], [6.143, 4.019, 9.942], [5.276, 8.971, 17.609]]}, "notes_on_the_results": {"known_limit": "Where our DFT code holds a lanthanide's 4f shell in the core, it uses pslibrary's PAW files with an added f projector. That projector was set by agreement with VASP, so a repeat in VASP isn't wholly independent. "}, "run_times": ["melt and quench of 2 cells with the learned potential PET-MAD, 64 runs (162 atoms): 2,609 to 7,715 s each on 4 vCPUs (AMD EPYC, Intel Xeon).", "r²SCAN relaxation in our DFT code, 124 runs (162 atoms): 99 to 851 s each on 16 vCPUs (AMD EPYC, Intel Xeon).", "HSE06 single point in our DFT code, 4 runs (162 atoms): 441 to 795 s each on 16 vCPUs (AMD EPYC, Intel Xeon)."]}